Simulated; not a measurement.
{"formula": "ZnCr2O4", "space_group": "Fd-3m", "property": "the optical frequencies, with the atoms that move in each", "method": {"name": "lattice dynamics at Γ, starting from the crystal as relaxed in vdW-DF3-opt2", "program": "VASP 6.6.1", "run_in": "vdW-DF3-opt2", "as_run": ["VASP calculated the vibrations at Γ from displacements in vdW-DF3-opt2, for the relaxed crystal, in its magnetic order and averaged over that order's domains."], "in_general": "The harmonic frequencies at the zone centre of the primitive cell are calculated in the ground state's own method and magnetic order, for a metal or an insulator. They leave out the longitudinal shift, anharmonicity and the rest of the zone, so they can't show that a crystal is stable. Against 15 or more crystals' measurements, r²SCAN's and HSE06's highest frequency was typically 2 or 3% off, more if soft. Our DFT code gives the force constants, or VASP the forces on displaced atoms, from which our own scripts take them. The scripts impose the crystal's symmetry and the acoustic sum rule, and find the modes."}, "notes": ["VASP calculated the vibrations at Γ from displacements in vdW-DF3-opt2, for the relaxed crystal, in its magnetic order and averaged over that order's domains."], "values": {"lowest_optical_vibration_at_Γ_in_cm⁻¹": 166, "highest_vibration_at_Γ_without_the_longitudinal_shift_in_cm⁻¹": 664}, "structure": {"origin_choice": 2, "cell": {"a": 8.316}, "sites": [["Zn", "8a", 0.125, 0.125, 0.125], ["Cr", "16d", 0.5, 0.5, 0.5], ["O", "32e", 0.2613, 0.2613, 0.2613]], "relaxed_in": "vdW-DF3-opt2", "starting_structure": "a measured one from the Crystallography Open Database"}, "notes_on_the_results": {"notes": ["Optical vibrations at Γ in cm⁻¹, each with the element that has the largest share of its kinetic energy: 166 (×3, 50% Zn), 179 (×3, 95% Zn), 200 (×3, 78% Cr), 283 (×2, 95% Cr), 334 (×3, 66% Cr), 395 (90% Cr), 421 (×3, 100% O), 438 (×2, 100% O), 447 (×3, 78% O), 468 (×2, 95% O), 479 (×3, 65% O), 491 (×3, 97% O), 579 (×3, 98% O), 596 (×3, 79% O), 639 (90% O), 664 (100% O). In a polar crystal these are the transverse frequencies.", "Each element's frequency in cm⁻¹, if one of its atoms moved in every primitive cell, all in step, with the other atoms held, as a root mean square over sites and directions: Zn 205, Cr 328 and O 487. The root mean square of all the frequencies at Γ, with the three acoustic ones as zero, is 415 cm⁻¹."]}, "run_times": {"this_calculation": ["VASP, vdW-DF3-opt2 forces in one displaced cell for Γ phonons, 11 runs (28 atoms, 64 k-points, spin-polarised): 13 to 23 min each on 16 vCPUs, summing to 3.2 h."]}}